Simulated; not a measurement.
{"formula": "TiMnCo2Rh2Al2", "space_group": "P-4m2", "property": "magnetic ground state among collinear orders", "method": {"name": "r²SCAN", "program": "dft", "known_error": "On metals of V to Ni other than oxides and halides in our tests, it told rightly whether a magnet has a net moment or is an antiferromagnet in 82 of 96, made strong magnets' net moments 14% too large on average, and gave moments to 13 of 22 that have no magnetic order. Its competing phases and elements may have used any of our builds. Put on one zero, their energies agreed within 0.13 meV per atom in nine of ten, but about one magnetic run in fifty ended in another state."}, "notes": ["The moments are spins alone, and a site's is that within a sphere whose radius is about 0.4 of its atom's shortest bond.", "A label such as Al1 counts that element's sites, in the structure's order.", "The polarisation is averaged over about 0.1 eV.", "Moments that are too large can reverse the polarisation's sign, as they do in iron.", "r²SCAN puts the magnetic metals Cr, Fe and Co too low in energy beside many of their compounds, so one that has been made can seem unstable, most of all where that element is among its competing phases.", "In our tests r²SCAN made most magnetic metals' net moments too large, a few by over half. A weak moment can be several times too large, and even a large one may not be real."], "caution": "Some of these results are doubtful; see the notes after them.", "values": {"magnetic_order": "ferromagnetic", "kind_of_order_is_decided_in_this_method": true, "net_moment_μB_per_formula_unit": 5.01, "magnetisation_T": 0.56, "site_moments_μB": {"Ti": -0.38, "Mn": 3.51, "Co": 1.15, "Rh": 0.14, "Al1": -0.04, "Al2": -0.09}, "spin_polarisation_at_fermi_level_percent": 88, "list_of_orders": [{"order": "parallel spins", "energy_meV_per_magnetic_atom": 0}, {"order": "spins opposed in none of the Mn–Mn pairs at 4.15 Å and all at 6.00 Å", "energy_meV_per_magnetic_atom": 45}, {"order": "spins opposed in half of the Mn–Mn pairs at 4.15 Å and none at 6.00 Å", "energy_meV_per_magnetic_atom": 102}, {"order": "spins opposed in all of the Mn–Mn pairs at 4.15 Å and none at 6.00 Å", "energy_meV_per_magnetic_atom": 132}]}, "structure": {"cell": {"a": 4.153, "c": 6.002}, "sites": [["Ti", "1a", 0, 0, 0], ["Mn", "1c", 0.5, 0.5, 0.5], ["Co", "2g", 0, 0.5, 0.2507], ["Rh", "2g", 0, 0.5, 0.7514], ["Al", "1b", 0.5, 0.5, 0], ["Al", "1d", 0, 0, 0.5]], "relaxed_in": "r²SCAN", "starting_structure": "a calculated one from the Open Quantum Materials Database"}, "ground_state": {"method": "r²SCAN", "program": "dft", "energy_above_hull_meV_per_atom": 33}, "notes_on_the_results": {"notes": ["By their coarse meshes of k-points, the list's energies can be several meV off.", "The opposed moments on Ti are too small to count in the order's name, and over 0.5 μB they would make it ferrimagnetic.", "This is the lowest state found from ten collinear starts. The list's distances and energies, per Mn or Co atom, are from rougher runs with fewer k-points, on the structure relaxed from parallel spins. With the two compared states relaxed and with the full k-points, the best other state lies 41 meV per Mn or Co atom higher. The list leaves out further states, from +159 up.", "The minority spin has a gap of 0.79 eV, with the Fermi level within 0.05 eV of its lower edge."]}}